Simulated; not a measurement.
{"formula": "HfPtGe", "space_group": "F-43m", "property": "band gap under pressure", "method": {"name": "r²SCAN, from cells of slightly less and more volume with the shape and atoms relaxed, at 0 K", "program": "dft", "known_error": "In our tests of r²SCAN on nine mostly stiff crystals without moments, the gap's dE/d ln V was on average 1.0 eV from the measured one and its dE/dP 7 meV per GPa, though a soft crystal's error per GPa can be many times that."}, "notes": ["The slopes leave out spin–orbit coupling, which can change them.", "The remaining notes are on the crystal's structure and ground state.", "In an intermetallic compound, boride, carbide or silicide of a transition metal, the gap in r²SCAN can be too wide as well as too narrow.", "With spin–orbit coupling a gap in r²SCAN is usually too narrow, so it needn't be nearer the real one than the gap without."], "values": {"gap_slope_with_pressure_meV_per_GPa": 11.1, "gap_slope_with_log_volume_eV": -1.83, "least_direct_gap_slope_with_log_volume_eV": -9.16, "hydrostatic_bulk_modulus_GPa": 164}, "structure": {"cell": {"a": 6.137}, "sites": [["Hf", "4a", 0, 0, 0], ["Pt", "4c", 0.25, 0.25, 0.25], ["Ge", "4b", 0.5, 0.5, 0.5]], "relaxed_in": "r²SCAN", "starting_structure": "a calculated one from the Alexandria database"}, "ground_state": {"method": "r²SCAN", "program": "dft", "energy_above_hull_meV_per_atom": 0, "band_gap_eV": 1.29, "band_gap_with_spin_orbit_eV": 1.16, "magnetic_order": "none"}, "notes_on_the_results": {"notes": ["With 2% less and more volume (steps of 0.02 in ln V), and the shape and atoms relaxed, the pressure changes by +3.43 and −3.14 GPa, which is a bulk modulus of 164 GPa.", "The r²SCAN gap changes by +37 meV when squeezed and by −36 meV when stretched, so dE/d ln V is −1.83 eV and dE/dP is 11.1 meV per GPa.", "The least direct gap changes by +186 meV when squeezed and by −181 meV when stretched, so its dE/d ln V is −9.16 eV and its dE/dP is 55.8 meV per GPa."]}, "run_times": {"this_property": ["r²SCAN relaxation in a fixed cell, 3 runs (3 atoms, 9×9×9 k-mesh, 1 step): 6 to 13 s each on 4 vCPUs (AMD EPYC), summing to 25 s.", "r²SCAN single point with band energies, 3 runs (3 atoms, 6×6×6 k-mesh, bands at 33 k-points): 5 to 6 s each on 4 vCPUs (AMD EPYC), summing to 16 s.", "Together these used 2.7 vCPU-minutes."]}}